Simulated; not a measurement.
{"formula": "Cs3Zn(NO3)I4", "space_group": "Pnma", "property": "Bader charges", "method": {"name": "r²SCAN+rVV10, with Bader's analysis of the density", "program": "our DFT code", "known_error": "In our tests on over 100 crystals, our DFT code's and VASP's mean charges of an element differed by 0.01 e in the median, and by about 0.3 e at most, in perchlorates, where our DFT code's match a calculation with all the electrons."}, "notes": ["A Bader charge is not an oxidation state: in a salt it's usually smaller, and in an alloy it also counts how the atoms share the space.", "Our own script averages the atoms' charges, and gives any maximum of the density on a bond between two like atoms of a non-metal or metalloid to those atoms.", "The values leave out spin–orbit coupling.", "The remaining notes are on the crystal's structure and ground state.", "The gap in r²SCAN+rVV10 is typically 20 to 30% too narrow, by our tests.", "With spin–orbit coupling a gap in r²SCAN+rVV10 is usually too narrow, so it needn't be nearer the real one than the gap without."], "caution": "The crystal's structure or ground state is in some doubt; see the notes after the results.", "structure": {"cell": {"a": 9.959, "b": 11.514, "c": 14.065}, "sites": [["Cs", "4c", 0.0704, 0.25, 0.053], ["Cs", "8d", 0.0982, 0.0099, 0.3191], ["Zn", "4c", 0.1723, 0.25, 0.5978], ["N", "4c", 0.321, 0.25, 0.2726], ["I", "4c", 0.1228, 0.25, 0.7799], ["I", "4c", 0.4534, 0.25, 0.0063], ["I", "8d", 0.2011, 0.5588, 0.0561], ["O", "4c", 0.2013, 0.25, 0.2443], ["O", "8d", 0.1202, 0.6554, 0.7874]], "relaxed_in": "r²SCAN+rVV10", "starting_structure": "a calculated one from the Materials Project"}, "values": {"mean_charges_e": {"Cs": 0.85, "Zn": 0.81, "N": 0.88, "I": -0.61, "O": -0.6}, "mean_basin_volumes_Å3": {"Cs": 38.2, "Zn": 15.0, "N": 6.2, "I": 53.3, "O": 17.3}}, "ground_state": {"method": "r²SCAN+rVV10", "program": "our DFT code", "energy_above_hull_meV_per_atom": 37, "magnetic_order": "none"}, "notes_on_the_results": {"notes": ["The remaining notes are on the crystal's structure and ground state.", "The ground state's band edges weren't searched for again with spin–orbit coupling, so its gap with that may be too wide."]}, "run_times": {"this_property": ["Our DFT code, r²SCAN+rVV10 single point with Bader charges (48 atoms, 24 k-points): 1.8 min on 16 vCPUs (Intel Xeon)."]}}